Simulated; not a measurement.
{"formula": "CsReH2Cl8", "space_group": "P-1", "property": "magnetic ordering temperature, exchange couplings and magnons", "method": {"name": "r²SCAN+rVV10 fit to collinear orders' energies, with a classical Monte Carlo", "program": "The DFT code and UppASD 6.0.2", "known_error": "On insulators in our tests, it came within a quarter of the measured ordering temperature for 8 of 17, and was mostly too high."}, "notes": ["The couplings are from the energies of collinear orders, with the relaxed crystal held. 14 runs were made, in cells of up to 24 atoms. The k-meshes have 36 to 48 points.", "The magnons are from linear spin-wave theory without anisotropy.", "The Curie–Weiss temperature is much rougher than an ordering temperature, and can have the wrong sign where couplings compete.", "A coupling's neighbours are the number of such pairs that an atom of its first site has, on average.", "With the same couplings, quantum spins S would have mean-field and Curie–Weiss temperatures (S + 1)/S times as large as these classical ones.", "The values leave out spin–orbit coupling.", "The remaining notes are on the crystal's structure and ground state.", "Without a U, the gap in r²SCAN+rVV10 of a compound with moments on an open d shell can be several times too narrow.", "The magnetic orders were compared without spin–orbit coupling, which is strong on Re, and can change which is lowest.", "r²SCAN+rVV10 can choose the wrong magnetic order, or give one to a crystal that really has none."], "caution": "Some of these results are doubtful; see the notes after them.", "values": {"neel_temperature_K": 20, "mean_field_temperature_K": 71, "curie_weiss_temperature_K": 61, "model_keeps_the_order": true, "magnon_bandwidth_meV": 36, "fastest_magnon_speed_km_per_s": 4.3, "slowest_magnon_speed_km_per_s": 0.31, "mean_spins_with_what_they_induce_μB": {"Re": 2.0}, "chief_couplings": [{"pair": "Re–Re", "distance_Å": 6.12, "neighbours": 2, "spins": "parallel", "J_meV": 8.5}, {"pair": "Re–Re", "distance_Å": 6.33, "neighbours": 2, "spins": "opposed", "J_meV": -1.0}, {"pair": "Re–Re", "distance_Å": 7.9, "neighbours": 2, "spins": "parallel", "J_meV": -0.06}, {"pair": "Re–Re", "distance_Å": 8.14, "neighbours": 2, "spins": "opposed", "J_meV": 0.45}, {"pair": "Re–Re", "distance_Å": 9.28, "neighbours": 2, "spins": "parallel", "J_meV": 0.09}]}, "structure": {"cell": {"a": 6.333, "b": 6.121, "c": 8.782, "alpha": 91.26, "beta": 60.44, "gamma": 81.6}, "sites": [["Cs", "1a", 0, 0, 0], ["Re", "1b", 0, 0, 0.5], ["H", "2i", 0.5359, 0.6173, 0.2811], ["Cl", "2i", 0.0044, 0.3053, 0.6543], ["Cl", "2i", 0.3025, 0.1046, 0.2431], ["Cl", "2i", 0.304, 0.7867, 0.5431], ["Cl", "2i", 0.3346, 0.4475, 0.8882]], "relaxed_in": "r²SCAN+rVV10", "starting_structure": "a calculated one from the Alexandria database"}, "ground_state": {"method": "r²SCAN+rVV10", "program": "dft", "energy_above_hull_meV_per_atom": 7, "magnetic_order": "antiferromagnetic"}, "notes_on_the_results": {"notes": ["They are fitted to E = −Σ J e·e over pairs of unit vectors, so a positive J favours parallel spins. There are 6 couplings, out to 9.3 Å, which take in those of longer bonds. Of the couplings, 1 is too small to tell from none, and taken as none. The fit misses the energies by 0.02 meV per spin, where those energies span 19 meV per spin.", "All of one atom's couplings add up to: Re +18.3 meV. In such a sum each counts as positive where it favours this order. In the model, parallel spins lie 1.2 meV per spin above this order, with the structure held.", "In the model this order is stable against every small turn, so no spiral, canting or other order lies lower.", "In one direction its order has next to no stiffness, since its layers or chains are hardly coupled or since couplings cancel, and a lone layer or chain of such spins never quite orders. So the Monte Carlo's figure is only an estimate: the temperature at which the order spreads across the finite sample that was simulated, or across one of its layers. Whether and where the real crystal orders would depend on its anisotropy and on quantum fluctuations, which are left out.", "The remaining notes are on the crystal's structure and ground state.", "The crystal's relaxation moved far from the starting structure.", "The crystal's strongest bonds, judged by their lengths, formed layers before its relaxation, and now form a three-dimensional network."]}, "run_times": {"this_property": ["r²SCAN+rVV10 single point, 14 runs (24 atoms, spin-polarised): from 15 s (36 k-points) to 27 s (40 k-points) on 16 vCPUs (Intel Xeon), summing to 4.8 min.", "UppASD, classical Heisenberg Monte Carlo temperature scan with the model's ground state and spin waves (2 spins and 10 couplings per cell, supercells of some thousands of spins): 23 s on 16 vCPUs (AMD EPYC).", "Together these used 83 vCPU-minutes."]}}